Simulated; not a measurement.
{"property": "binding energies and charge levels of a defect pair", "host": "β-Si₃N₄", "formula": "Si3N4", "space_group": "P6_3/m", "defect": "P on a site of Si next to a vacancy of N", "symbol": "P_Si–v_N", "method": "The defects' values and the gaps are calculated by DFT, and not measured. The main ones are the hybrid HSE06's, with PBE0's and r²SCAN's beside them where those were obtained. The program is the DFT code, a plane-wave PAW code, at 420 eV, with one mean-value k-point in each supercell. In every functional the cell is held at r²SCAN's lattice, and the host's sites and the distances between them are r²SCAN's. At each charge r²SCAN relaxed many starts in the small cell (sites, bonds made or broken, spins and random moves), and the best of those in the main cell. HSE06 then relaxed the best few at the charges that might be stable, with further starts where a carrier might settle on one atom. PBE0, whose gap is wider, relaxed HSE06's lowest states again. Charged cells have Kumagai and Oba's correction (Phys. Rev. B 89, 195205), by our own code, with the static permittivity. Band edges are the perfect crystal's in the same functional, a hybrid's from a coarse mesh plus r²SCAN's change to a fine one, and they aren't shifted to the measured gap. As a check of the size, r²SCAN's lowest structures were relaxed again in the large cell. There is no spin–orbit coupling, dispersion term or vibrational energy. Each run's spin is collinear and fixed. Open shells with no net spin were tried only on dangling bonds in a covalent crystal, or where some moments had turned over by themselves. Holes on separate anions were mostly tried only with parallel spins, so their net spin is undecided.", "known_error": "Against 60 measured levels of pairs, most of them in Si and none a deep one in an oxide, this method's HSE06 missed by 0.09 eV on average and by at most 0.42, so close levels or spins may be in the wrong order, and 14 of the 60 came out metastable or at or beyond a band's edge. Against 18 measured binding energies HSE06 missed by 0.21 eV on average and by at most 0.74, nearly always binding too strongly. Other functionals' values weren't checked against measurements. Levels in wide-gap oxides and nitrides are probably less sure, since they move with the share of exact exchange. The large cell moved about 95% of r²SCAN's levels and bindings by 0.09 eV or less, though it tends to move a layered host's further. Searching 61 defects again, with three times the random moves, found a lower state in HSE06 for 5 of them, by 0.2 to 0.5 eV, and at 7 of 183 stable charges.", "definitions": "The two parts are nearest neighbours of their kinds of site, and an interstitial lies beside its partner or on an atom beside it. A binding energy is the separate parts' energy less the pair's, so it's positive where they attract. At a fixed charge the parts share it in the cheapest way that their counted states allow, which may leave a hole (h⁺) or an electron (e⁻) to the crystal. At a given Fermi level each has its own stable charge, and electrons come and go at that level. A neutral defect is the lowest of its neutral state and its charged ones with their carriers given to the crystal, at the band's edge or self-trapped. Each charge has the lowest sites, shape and spin that were found for it, so a level may join states on unlike sites. Levels are thermodynamic. Stable charges, structures and unlabelled values are HSE06's. A level at or just beyond an edge is of a localised state, and may lie inside the real gap, above all where HSE06's is too narrow. Another functional's values are for the same charges, from its own valence band, and may lie outside its own gap. They're left out where no such state was obtained in it, or its lowest isn't counted. A state isn't counted if a carrier has over 30% of its weight spread on the far half of the atoms, so shallow, hydrogen-like levels are missing, and such a donor or acceptor shows as charged across the gap. Nor is one in which the host breaks down at an extreme charge, by joining its anions with more holes than the parts bring or by further atoms leaving their sites, though most that have a milder charge's shape do count, as do most pairs with v_O at +2. Such states weren't searched in full. A state's energy is its cell's less the perfect cell's, with its electrons exchanged at the valence band's top and no reservoir for its atoms. Its nearest atoms are in Å from its middle. An atom's moment is the spin in its share of the cell, which can be a neighbour's dangling bond's. A small v is a vacancy.", "notes_with_values_in_HSE06_unless_they_name_another_method": ["Some of these results are doubtful; see the notes after them."], "band_gap_eV": {"HSE06": 5.78, "PBE0": 6.54, "r2SCAN": 4.99}, "binding_energies": {"at_fixed_charge": [{"reaction": "P_Si(+1) + v_N(+1) → P_Si–v_N(+2)", "binding_eV": {"HSE06": 0.0, "PBE0": 0.0, "r2SCAN": -0.05, "r2SCAN_in_the_large_cell": -0.01}}, {"reaction": "P_Si(+1) + v_N(-1) → P_Si–v_N(0)", "binding_eV": {"HSE06": 2.37, "PBE0": 2.38, "r2SCAN": 2.37, "r2SCAN_in_the_large_cell": 2.39}}, {"reaction": "P_Si(-1) + v_N(-2) → P_Si–v_N(-3)", "binding_eV": {"HSE06": 2.78, "r2SCAN": 2.93, "r2SCAN_in_the_large_cell": 2.89}}], "by_fermi_level_in_HSE06": [{"fermi_level": "the valence band's top", "reaction": "P_Si(+1) + v_N(+3) + 2 e⁻ → P_Si–v_N(+2)", "binding_eV": {"HSE06": -1.11}}, {"fermi_level": "mid-gap", "reaction": "P_Si(+1) + v_N(0) + e⁻ → P_Si–v_N(0)", "binding_eV": {"HSE06": 2.25}}, {"fermi_level": "the conduction band's bottom", "reaction": "P_Si(-3) + v_N(-3) → P_Si–v_N(-3) + 3 e⁻", "doubt": "Undecided, since in HSE06 it would move by +1.3 eV with the rearranged states that aren't counted.", "binding_eV": {"HSE06": 0.85}}], "between_neutral_defects_in_HSE06": {"binding_eV": {"HSE06": 4.09}, "with_their_carriers_in_the_crystal": []}}, "stable_charges_in_HSE06": [2, 0, -3], "charge_transition_levels": [{"transition": "(+2/0)", "above_valence_band_eV": {"HSE06": 1.74, "PBE0": 2.12, "r2SCAN": 1.13, "r2SCAN_in_the_large_cell": 1.14}, "below_conduction_band_in_HSE06_eV": 4.04}, {"transition": "(0/-3)", "above_valence_band_eV": {"HSE06": 4.23, "r2SCAN": 3.49, "r2SCAN_in_the_large_cell": 3.51}, "below_conduction_band_in_HSE06_eV": 1.55}], "levels_of_metastable_charges_between": [{"transition": "(+2/+1)", "above_valence_band_eV": {"HSE06": 2.0, "r2SCAN": 1.25}, "below_conduction_band_in_HSE06_eV": 3.78}, {"transition": "(+1/0)", "above_valence_band_eV": {"HSE06": 1.48, "r2SCAN": 1.01}, "below_conduction_band_in_HSE06_eV": 4.3}, {"transition": "(0/-1)", "above_valence_band_eV": {"HSE06": 4.28, "r2SCAN": 3.56}, "below_conduction_band_in_HSE06_eV": 1.49}, {"transition": "(-1/-2)", "above_valence_band_eV": {"HSE06": 4.26, "r2SCAN": 3.57}, "below_conduction_band_in_HSE06_eV": 1.52}, {"transition": "(-2/-3)", "above_valence_band_eV": {"HSE06": 4.14, "r2SCAN": 3.33}, "below_conduction_band_in_HSE06_eV": 1.64}], "parts_alone": {"P_Si": {"stable_charges_in_HSE06": [1, -1, -3], "charge_transition_levels": [{"transition": "(+1/-1)", "above_valence_band_eV": {"HSE06": 4.02, "PBE0": 4.4, "r2SCAN": 3.34, "r2SCAN_in_the_large_cell": 3.34}, "below_conduction_band_in_HSE06_eV": 1.76}, {"transition": "(-1/-3)", "above_valence_band_eV": {"HSE06": 4.99, "PBE0": 5.38, "r2SCAN": 4.32, "r2SCAN_in_the_large_cell": 4.34}, "below_conduction_band_in_HSE06_eV": 0.79}], "levels_of_metastable_charges_between": [{"transition": "(+1/0)", "above_valence_band_eV": {"HSE06": 4.73, "r2SCAN": 4.01}, "below_conduction_band_in_HSE06_eV": 1.05}, {"transition": "(0/-1)", "above_valence_band_eV": {"HSE06": 3.31, "r2SCAN": 2.67}, "below_conduction_band_in_HSE06_eV": 2.47}, {"transition": "(-1/-2)", "above_valence_band_eV": {"HSE06": 5.28, "PBE0": 5.67, "r2SCAN": 4.54, "r2SCAN_in_the_large_cell": 4.56}, "below_conduction_band_in_HSE06_eV": 0.49}, {"transition": "(-2/-3)", "above_valence_band_eV": {"HSE06": 4.7, "PBE0": 5.08, "r2SCAN": 4.1, "r2SCAN_in_the_large_cell": 4.12}, "below_conduction_band_in_HSE06_eV": 1.08}]}, "v_N": {"stable_charges_in_HSE06": [3, 1, 0, -1, -2, -3], "charge_transition_levels": [{"transition": "(+3/+1)", "above_valence_band_eV": {"HSE06": 0.55, "PBE0": 0.94, "r2SCAN": -0.11, "r2SCAN_in_the_large_cell": -0.09}, "below_conduction_band_in_HSE06_eV": 5.22}, {"transition": "(+1/0)", "above_valence_band_eV": {"HSE06": 2.85, "PBE0": 3.23, "r2SCAN": 2.21, "r2SCAN_in_the_large_cell": 2.21}, "below_conduction_band_in_HSE06_eV": 2.93}, {"transition": "(0/-1)", "above_valence_band_eV": {"HSE06": 3.01, "PBE0": 3.39, "r2SCAN": 2.47, "r2SCAN_in_the_large_cell": 2.47}, "below_conduction_band_in_HSE06_eV": 2.77}, {"transition": "(-1/-2)", "above_valence_band_eV": {"HSE06": 5.05, "PBE0": 5.44, "r2SCAN": 4.34, "r2SCAN_in_the_large_cell": 4.34}, "below_conduction_band_in_HSE06_eV": 0.73}, {"transition": "(-2/-3)", "above_valence_band_eV": {"HSE06": 5.42, "PBE0": 5.81, "r2SCAN": 4.84, "r2SCAN_in_the_large_cell": 4.86}, "below_conduction_band_in_HSE06_eV": 0.36}], "levels_of_metastable_charges_between": [{"transition": "(+3/+2)", "above_valence_band_eV": {"HSE06": 1.06, "PBE0": 1.45, "r2SCAN": 0.28, "r2SCAN_in_the_large_cell": 0.32}, "below_conduction_band_in_HSE06_eV": 4.71}, {"transition": "(+2/+1)", "above_valence_band_eV": {"HSE06": 0.05, "PBE0": 0.43, "r2SCAN": -0.51, "r2SCAN_in_the_large_cell": -0.51}, "below_conduction_band_in_HSE06_eV": 5.73}]}}, "states": [{"method": "HSE06", "charge": 4, "stable_for_fermi_levels_eV": null, "net_spin_μB": 0, "structure": "One P lies 0.69 Å from a 4-fold site of Si, with 3 N at 1.57 to 1.58 Å. A 3-fold site of N is empty, 2.42 Å from the P.", "energy_eV": {"HSE06": 267.851}, "of_which_Kumagai_Oba_correction_eV": 3.12}, {"method": "HSE06", "charge": 3, "stable_for_fermi_levels_eV": null, "net_spin_μB": 1, "structure": "One P lies on a 4-fold site of Si, with 3 N at 1.64 Å. A 3-fold site of N is empty, 1.91 Å from the P. Its largest moments, in μB, are 0.52 on P, 0.14 on N, 0.10 on N and 0.10 on N.", "energy_eV": {"HSE06": 267.469}, "of_which_Kumagai_Oba_correction_eV": 1.704}, {"method": "HSE06", "charge": 2, "stable_for_fermi_levels_eV": [0.0, 1.74], "net_spin_μB": 0, "structure": "One P lies on a 4-fold site of Si, with 3 N at 1.68 to 1.71 Å. A 3-fold site of N is empty, 1.66 Å from the P. Of the host's other atoms, these have drawn together: Si–Si from 3.00 to 2.51 Å and Si–N from 3.11 to 1.93 Å.", "energy_eV": {"HSE06": 266.938}, "of_which_Kumagai_Oba_correction_eV": 0.71, "nearest_atoms": ["P 0.01 -0.49 0.67", "N -1.34 -1.48 0.77", "N 1.35 -1.49 0.80", "N -0.03 0.45 2.10", "Si 0.02 -0.54 -2.12", "Si -0.22 3.12 -0.68"], "next_state_found": {"method": "HSE06", "higher_by_eV": {"HSE06": 0.32}, "net_spin_μB": 0, "structure": "One P lies on a 4-fold site of Si, with 3 N at 1.69 to 1.70 Å. A 3-fold site of N is empty, 1.63 Å from the P."}}, {"method": "HSE06", "charge": 1, "stable_for_fermi_levels_eV": null, "net_spin_μB": 1, "structure": "One P lies on a 4-fold site of Si, with 3 N at 1.67 to 1.68 Å. A 3-fold site of N is empty, 1.79 Å from the P. Its largest moments, in μB, are 0.28 on P, 0.19 on Si and 0.14 on Si.", "energy_eV": {"HSE06": 268.938}, "of_which_Kumagai_Oba_correction_eV": 0.164}, {"method": "HSE06", "charge": 0, "stable_for_fermi_levels_eV": [1.74, 4.23], "net_spin_μB": 0, "structure": "One P lies on a 4-fold site of Si, with 3 N at 1.71 Å. A 3-fold site of N is empty, 1.78 Å from the P. Of the host's other atoms, these have drawn together: Si–Si from 3.05 to 2.53 Å.", "energy_eV": {"HSE06": 270.416}, "of_which_Kumagai_Oba_correction_eV": 0, "nearest_atoms": ["P -0.40 -0.27 -0.75", "Si 1.65 1.18 0.95", "Si -0.17 -0.10 2.16", "N 0.33 0.21 -2.21", "N -0.64 -1.95 -0.83", "N -1.98 0.42 -0.77"], "next_state_found": {"method": "HSE06", "higher_by_eV": {"HSE06": 0.36}, "net_spin_μB": 0, "structure": "One P lies on a 4-fold site of Si, with 3 N at 1.71 to 1.72 Å. A 3-fold site of N is empty, 1.79 Å from the P. Of the host's other atoms, these have drawn together: Si–Si from 3.00 to 2.49 Å."}}, {"method": "HSE06", "charge": -1, "stable_for_fermi_levels_eV": null, "net_spin_μB": 1, "structure": "One P lies on a 4-fold site of Si, with 3 N at 1.74 to 1.78 Å. A 3-fold site of N is empty, 1.63 Å from the P. Of the host's other atoms, these have drawn together: Si–Si from 3.05 to 2.56 Å. Its largest moments, in μB, are 0.22 on P, 0.20 on Si and 0.20 on Si.", "energy_eV": {"HSE06": 274.697}, "of_which_Kumagai_Oba_correction_eV": 0.246}, {"method": "HSE06", "charge": -2, "stable_for_fermi_levels_eV": null, "net_spin_μB": 0, "structure": "One P lies about midway between a 4-fold site of Si and a 3-fold site of N, both empty, with 1 N at 1.87 Å and 2 Si at 2.29 Å.", "energy_eV": {"HSE06": 278.956}, "of_which_Kumagai_Oba_correction_eV": 0.916}, {"method": "HSE06", "charge": -3, "stable_for_fermi_levels_eV": [4.23, 5.78], "net_spin_μB": 1, "structure": "One P lies 0.76 Å from a 3-fold site of N, with 2 Si at 2.16 Å and 3 N at 2.51 to 2.75 Å. A 4-fold site of Si is empty, 1.22 Å from the P. Its largest moments, in μB, are 0.55 on P and 0.13 on N.", "energy_eV": {"HSE06": 283.094}, "of_which_Kumagai_Oba_correction_eV": 2.023, "nearest_atoms": ["P -0.59 -0.14 0.00", "N 2.02 -0.98 -0.01", "N 0.72 1.21 1.66", "N 0.72 1.21 -1.66", "Si -1.57 -1.34 -1.50", "Si -1.57 -1.34 1.50"]}], "search": {"charges_tried": [-4, -3, -2, -1, 0, 1, 2, 3, 4, 5, 6], "r2SCAN_relaxations_in_the_small_cell": 488, "r2SCAN_relaxations_in_the_main_cell": 51, "HSE06_relaxations": 26}, "host_crystal": {"lattice": "relaxed in r²SCAN", "primitive_cell_Å": ["0.0000 0.0000 -2.9056", "3.8027 -6.5865 0.0000", "-7.6055 0.0000 0.0000"], "atoms_Å": ["Si -4.0126 -3.9121 -2.1792", "Si 0.2099 -2.6744 -0.7264", "Si 1.3817 -5.4311 -0.7264", "Si -5.1844 -1.1554 -2.1792", "Si -2.2112 -1.5190 -2.1792", "Si -1.5916 -5.0676 -0.7264", "N -3.8027 -2.1955 -2.1792", "N 0.0000 -4.3910 -0.7264", "N -2.4278 -4.6168 -2.1792", "N -1.3750 -1.9697 -0.7264", "N -4.8211 -4.4109 -0.7264", "N 1.0184 -2.1756 -2.1792", "N 1.4094 -6.3806 -2.1792", "N -5.2121 -0.2059 -0.7264"], "static_permittivity_in_r2SCAN_xx_yy_zz": [7.7, 7.7, 7.7], "supercells": {"small": {"atoms": 84, "nearest_image_Å": 9.6}, "main": {"atoms": 168, "nearest_image_Å": 13.2, "matrix": [[0, 2, 1], [0, 1, -1], [-4, -1, 0]], "k_point": [0.105, -0.188, -0.292]}, "large": {"atoms": 336, "nearest_image_Å": 16.3}}}, "notes_on_the_results": {"notes_with_values_in_HSE06_unless_they_name_another_method": ["In HSE06, for Fermi levels from 4.51 to 5.78 eV, the atoms of P_Si–v_N are lowest at the charge -4, by up to 1.27 eV, with an atom on or near another's site. That is taken as another defect and isn't counted, so the charges that are given as stable there are only metastable. There: One P lies 0.62 Å from a 3-fold site of N, with 2 Si at 2.07 Å and 1 N at 2.69 Å. A 4-fold site of Si is empty, 1.21 Å from the P.", "P_Si(-3) has more electrons than such parts usually hold, near the conduction band, so some may be the host's own."]}, "run_times": ["search of many r²SCAN relaxations, four at a time, in the small cell, 16 runs (83 to 84 atoms): 515 to 1,254 s each on 16 vCPUs (AMD EPYC).", "r²SCAN relaxation, in the main cell, 54 runs: 39 to 220 s each on 8 vCPUs (AMD EPYC, Intel Xeon).", "HSE06 band edges, in the primitive cell (14 atoms): 13 s on 32 vCPUs (AMD EPYC).", "r²SCAN band edges, in the primitive cell, 2 runs (14 atoms): 4 to 16 s each on 32 vCPUs (AMD EPYC).", "HSE06 relaxation, in the main cell, 27 runs: 5 to 14 s each on one H100.", "r²SCAN relaxation, in the large cell: 35 s on 32 vCPUs (AMD EPYC).", "r²SCAN relaxation, in the large cell, 4 runs: 5 to 9 s each on one H100.", "PBE0 relaxation, in the main cell, 5 runs: 5 to 7 s each on one H100.", "PBE0 band edges, in the primitive cell (14 atoms): 11 s on 32 vCPUs (AMD EPYC)."]}